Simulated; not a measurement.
{"material": "amorphous Si₃N₄", "defect": "Sc in place of Si", "method": "These results are calculated by density functional theory, in the hybrid HSE06 unless a key names another functional. The film is modelled by 6 periodic cells, with no surface, which were chosen from 32 for a low energy, a wide gap and few dangling bonds. First learned NEP potentials quenched them from the melt at about 20 K/ps and a chosen density, with springs against gas molecules, and the learned PET-MAD-S 1.6 annealed those. r²SCAN then aged each by keeping whichever of over 100 local disturbances lowered it, and r²SCAN+rVV10 relaxed it to zero stress. Plain r²SCAN then relaxed its atoms once more. Each site is a random Si atom of a cell. The film only relaxes about the defect, and isn't melted or annealed with it, so an impurity that was there during growth may be bonded otherwise. Our plane-wave PAW DFT code relaxed each charge at fixed volume and spin, first in r²SCAN (500 eV) from distorted starts and from the neighbouring charges' structures, and then in HSE06 (450 eV) from the best of those, at Γ. Spin–orbit coupling and zero-point motion are left out. Charged cells have Kumagai and Oba's correction, and vertical levels that of Gake et al., both in our own code, with the film's dielectric constants from perturbation theory in r²SCAN, at Γ in one to three of its cells.", "known_error": "In our tests, mostly on vacancies, H and main-group guests in oxides and nitrides, a site's thermodynamic level in HSE06 moved by 0.05 eV in VASP at the same structures (root mean square), by 0.2 in a cell four times as large, and by 0.2 with 60% more starts, which moved a mean of six sites by 0.1. Most hardly moved, and a few by 1 eV or more. Those starts moved HSE06's vertical levels by 0.4 eV, and formation energies in both HSE06 and r²SCAN by 0.2, apart from two sites in Si₃N₄. Where we compared them, HSE06's gaps of such cells lay from about 1.5 eV under measured ones (SiO₂ and AlN) to about 1 over (Nb₂O₅), so whether a level near an edge is in a real film's gap isn't settled.", "check_against_measurements": "We found no measured level of an identified defect in an amorphous nitride. In HSE06, eleven vertical levels in amorphous oxides were 0.9 eV from measured absorption, photoemission and detrapping energies (root mean square), which misses our bar of 0.6, though an absorption also has the attraction that these leave out. The error in a change was 1.2 eV, against 2.1 for predicting none. HSE06's thermodynamic levels in two silicate glasses failed against redox potentials in melts: under 80% of pairs were in order, and changes were worse than predicting none. A melt compensates each charge and these cells don't, and the errors follow the defect's charge, by about 1 eV for each unit.", "definitions": "A level is the Fermi level at which two relaxed charges are equal in energy, whatever barrier lies between them. A vertical level keeps the atoms of its first charge, and has no attraction between electron and hole. Each method's edges are its own highest filled and lowest empty levels of the same cell with nothing added. They can be tail states, and they and the film's own traps can lie on the miscoordinated atoms that a fast quench leaves. U is the level at which a charge gains an electron less that at which it loses one. It is given only at sites where every carrier is on or beside the defect, and the spin on the Sc changes in both steps with no bond between anions made or broken, so its mean needn't be the difference of the mean levels. A carrier counts as spread if under about half of it lies in a sphere of 15 atoms' volume. So small a cell can't hold a shallow, hydrogen-like state. A state with no unpaired electron is spin-restricted. Each method has its own state of each charge, which is the lowest that it found, except that one with a spread carrier has to be 0.7 eV lower to count, and one with a carrier trapped elsewhere 0.5 eV. Charges that weren't tried can be lower, as the film itself can trap further carriers. A bond is any contact within 0.45 Å of the covalent radii's sum that no third atom bridges at over 80°. Formation energies have the Fermi level at the method's own valence edge, and exchange atoms with hcp Sc and Si. They leave out what the glass itself gained, where undoing the defect shows a gain. If the Sc held all the change, its formal valence would be the charge plus 4. An atom's spin or share is that in its Voronoi cell.", "charges_tried": ["0", "−1"], "site": "5 of 6", "place_angstrom": [3.52, 10.02, 8.53], "bonds_of_the_Si_that_was_there_in_r2scan": "N at 1.73, N at 1.75, N at 1.78, N at 1.81 Å", "the_host_cells_atoms_by_number_of_bonds_in_r2scan": {"N": {"3": 62, "4": 2}, "Si": {"4": 46, "5": 2}}, "structure_before_relaxing_made_from_the_r2scan_host": {"lattice_angstrom": [[10.525, -0.231, 0.111], [-0.231, 10.888, -0.115], [0.111, -0.115, 10.634]], "positions_angstrom": {"N1": [6.14, 2.13, 5.63], "N2": [4.15, 8.65, 9.41], "N3": [0.0, 9.87, 6.11], "N4": [9.1, 1.1, 1.69], "N5": [2.66, 4.14, 2.03], "N6": [0.7, 3.73, 5.88], "N7": [0.6, 5.98, 2.21], "N8": [2.1, 9.37, 7.78], "N9": [10.3, 8.04, 4.06], "N10": [5.44, 8.87, 4.57], "N11": [0.12, 5.37, 7.87], "N12": [2.52, 6.54, 8.42], "N13": [10.25, 6.74, 10.46], "N14": [2.95, 8.1, 3.12], "N15": [2.86, 10.4, 5.28], "N16": [4.92, 2.4, 8.09], "N17": [0.61, 7.28, 6.35], "N18": [9.26, -0.08, 9.71], "N19": [9.66, 2.34, 9.97], "N20": [4.09, 3.38, 10.2], "N21": [3.01, 10.22, 1.38], "N22": [3.93, 6.18, 0.25], "N23": [1.98, 7.76, 0.43], "N24": [7.97, 9.68, 3.12], "N25": [8.22, 8.2, 5.68], "N26": [0.35, 0.19, 3.72], "N27": [6.12, 10.61, 1.55], "N28": [1.26, 1.12, 6.49], "N29": [5.15, 4.62, 6.05], "N30": [10.47, 2.83, 3.38], "N31": [7.03, 5.16, 3.85], "N32": [1.1, 1.26, 0.99], "N33": [8.49, 5.02, 9.68], "N34": [3.44, 2.35, 5.84], "N35": [2.41, 1.85, 3.49], "N36": [1.78, 5.57, 4.56], "N37": [8.13, 8.81, 0.47], "N38": [6.83, 9.54, 8.66], "N39": [6.42, 5.4, 0.99], "N40": [5.69, 7.95, 1.97], "N41": [5.95, 7.3, 7.39], "N42": [8.55, 3.98, 1.61], "N43": [3.24, 7.78, 5.89], "N44": [8.38, 3.35, 5.62], "N45": [6.32, 7.19, 10.03], "N46": [8.67, 6.76, 2.26], "N47": [4.72, 10.14, 7.23], "N48": [7.15, 2.58, 10.06], "N49": [4.84, 0.74, 3.73], "N50": [4.03, 1.66, 1.36], "N51": [7.44, 1.88, 3.26], "N52": [3.21, 0.65, 9.47], "N53": [7.64, 5.71, 6.67], "N54": [7.04, 10.66, 5.75], "N55": [5.97, 4.81, 8.76], "N56": [2.23, 3.36, 8.13], "N57": [9.67, 5.49, 4.77], "N58": [7.55, 1.21, 7.78], "N59": [4.93, 3.42, 3.47], "N60": [4.44, 6.27, 3.86], "N61": [1.66, 4.91, 10.36], "N62": [8.75, 7.65, 8.43], "N63": [0.15, 9.09, 1.59], "N64": [9.34, 1.27, 5.51], "Si65": [6.0, 5.54, 7.22], "Si66": [1.6, 10.38, 6.49], "Si67": [8.34, 9.19, 9.41], "Si68": [9.95, 9.41, 3.14], "Si69": [3.11, 4.68, 0.42], "Si70": [2.07, 8.8, 1.75], "Si71": [3.39, 1.04, 4.69], "Si72": [2.76, 0.76, 0.57], "Si73": [5.68, 3.25, 9.38], "Si74": [6.94, 5.61, 9.91], "Si75": [6.44, 10.62, 7.35], "Si76": [1.4, 4.75, 3.05], "Si77": [4.68, 0.23, 2.08], "Si78": [8.56, 3.54, 10.53], "Si79": [7.62, 5.35, 2.2], "Si80": [7.73, 0.42, 2.46], "Si81": [8.31, 1.43, 9.26], "Si82": [0.03, 0.45, 5.46], "Si83": [10.05, 1.04, 0.24], "Si84": [0.92, 6.4, 0.55], "Si85": [4.72, 7.88, 3.34], "Si86": [3.43, 2.38, 8.95], "Si87": [5.4, 6.75, 0.8], "Si88": [5.9, 2.08, 3.99], "Si89": [7.67, 7.37, 7.05], "Si90": [4.92, 2.91, 6.47], "Si91": [7.75, 1.63, 6.09], "Si92": [7.14, 9.31, 4.81], "Si93": [3.21, 7.25, 9.87], "Si94": [9.61, 6.15, 8.97], "Si95": [9.91, 2.84, 5.18], "Si96": [3.59, 2.8, 2.58], "Si97": [9.41, 7.81, 1.01], "Si98": [4.15, 9.3, 5.74], "Si99": [8.1, 4.95, 5.23], "Si100": [0.47, 5.53, 5.91], "Si101": [5.34, 4.91, 4.3], "Si102": [8.87, 2.61, 2.54], "Si103": [2.08, 7.7, 7.17], "Si104": [0.91, 1.52, 2.78], "Si105": [9.96, 6.51, 3.39], "Si106": [2.89, 6.87, 4.43], "Si107": [6.92, 9.07, 1.65], "Si108": [1.61, 4.97, 8.63], "Si109": [10.02, 8.13, 5.72], "Si110": [5.72, 8.21, 8.82], "Si111": [1.89, 2.71, 6.55], "Sc112": [3.52, 10.02, 8.53]}}, "gap_in_hse06_ev": 4.1, "gap_in_r2scan_ev": 3.12, "levels": [{"charges": "0/−1", "above_valence_edge_in_hse06_ev": 0.64, "below_conduction_edge_in_hse06_ev": 3.47, "above_valence_edge_in_r2scan_ev": 0.16, "notes_on_hse06": ["Here a carrier lies mainly on the film's atoms beyond the defect's first neighbours at charge 0, in a trap that the film has anyway or that the defect made."]}], "states_in_hse06": [{"charge": "0", "unpaired_electrons": 1, "carriers": "some trapped elsewhere in the film", "lowest_of_the_charges_tried_at_fermi_levels": "below 0.64 eV", "formation_energy_in_r2scan_ev": -0.27, "bonds_of_the_added_Sc": "N at 2.01, N at 2.02, N at 2.08, N at 2.09 Å", "atoms_with_most_spin": [{"atom": "N54", "spin": 0.73, "from_the_added_atom_angstrom": 4.6, "bonds": "Si at 1.71, Si at 1.76, Si at 2.08 Å"}], "unpaired_electrons_tried_in_either_method": [1], "starts": {"HSE06": 3, "r²SCAN": 8}, "largest_force_ev_per_angstrom": 0.018, "relaxed_positions_of_atoms_that_moved_over_0.15_angstrom": {"N2": [4.26, 8.51, 9.5], "N32": [0.99, 1.3, 1.12], "N47": [4.88, 10.08, 7.05], "N52": [2.83, 1.0, 9.61], "Si72": [2.63, 0.91, 0.64], "Si86": [3.34, 2.51, 9.02], "Sc112": [3.6, 10.24, 8.69]}}, {"charge": "−1", "unpaired_electrons": 0, "lowest_of_the_charges_tried_at_fermi_levels": "above 0.64 eV", "formation_energy_in_r2scan_ev": -0.1, "correction_included_in_hse06_ev": 0.12, "bonds_of_the_added_Sc": "N at 2.02, N at 2.02, N at 2.06, N at 2.10 Å", "unpaired_electrons_tried_in_either_method": [0], "starts": {"HSE06": 1, "r²SCAN": 6}, "largest_force_ev_per_angstrom": 0.013, "relaxed_positions_of_atoms_that_moved_over_0.15_angstrom": {"N2": [4.27, 8.51, 9.5], "N32": [1.0, 1.31, 1.11], "N47": [4.9, 10.05, 7.07], "N52": [2.85, 0.99, 9.6], "N54": [7.19, 10.66, 5.68], "Si72": [2.64, 0.91, 0.64], "Si86": [3.34, 2.51, 9.03], "Sc112": [3.63, 10.23, 8.67]}}]}